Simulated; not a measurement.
{"formula": "Ba8ZrTi7O24", "space_group": "I4mm", "property": "electronic permittivity and Born charges", "method": {"name": "HSE06 perturbation theory, with the ions held, on the structure from r²SCAN", "program": "dft", "known_error": "In our tests of HSE06 on 19 crystals without moments, the electronic permittivity was typically 2% from the measured one, and at worst 35% too low."}, "notes": ["The indices and the reflectance, at normal incidence, hold well below the gap and above the vibrations, and the polarisability is by Clausius and Mossotti's relation. A single permittivity is a mean over directions, and the single index and the reflectance follow from the mean electronic permittivity. The principal indices are listed lowest first, and the birefringence is their spread.", "Tensors have x along a and y in the plane of a and b, and a Born tensor is that of the atom at its site's listed position, with a row for each direction of the field. An element's sites are numbered in the structure's order.", "The remaining notes are on the crystal's structure and ground state.", "The gap in r²SCAN is typically 20 to 30% too narrow, by our tests."], "caution": "Some of these results are doubtful; see the notes after them.", "values": {"electronic_permittivity": 4.92, "refractive_index": 2.22, "principal_refractive_indices": [2.164, 2.244, 2.244], "birefringence": 0.079, "reflectance_below_the_gap": 0.143, "electronic_polarisability_Å3_per_formula_unit": 71.3, "electronic_permittivity_tensor": [[5.03, 0, 0], [0, 5.03, 0], [0, 0, 4.68]], "born_charges_e": [{"site": "Ba1", "mean": 2.75, "tensor": [[2.71, -0.02, -0.06], [-0.02, 2.71, -0.06], [0, 0, 2.84]]}, {"site": "Ba2", "mean": 2.74, "tensor": [[2.72, 0, 0.06], [0, 2.72, 0.06], [0.1, 0.1, 2.79]]}, {"site": "Zr", "mean": 6.39, "tensor": [[6.52, 0, 0], [0, 6.52, 0], [0, 0, 6.12]]}, {"site": "Ti1", "mean": 6.19, "tensor": [[6.52, 0, 0], [0, 6.52, 0], [0, 0, 5.52]]}, {"site": "Ti2", "mean": 6.3, "tensor": [[6.64, 0, 0], [0, 6.64, 0], [0, 0, 5.62]]}, {"site": "Ti3", "mean": 6.37, "tensor": [[6.61, 0, 0], [0, 6.61, 0], [0, 0, 5.89]]}, {"site": "Ti4", "mean": 6.02, "tensor": [[6.22, 0, 0], [0, 6.54, 0], [0, 0, 5.31]]}, {"site": "Ti5", "mean": 6.13, "tensor": [[6.6, 0, 0], [0, 6.48, 0], [0, 0, 5.31]]}, {"site": "O1", "mean": -2.81, "tensor": [[-1.94, 0, 0], [0, -1.94, 0], [0, 0, -4.54]]}, {"site": "O2", "mean": -2.89, "tensor": [[-1.92, 0, 0], [0, -1.92, 0], [0, 0, -4.84]]}, {"site": "O3", "mean": -2.97, "tensor": [[-2.09, 0, 0], [0, -2.09, 0], [0, 0, -4.73]]}, {"site": "O4", "mean": -2.86, "tensor": [[-2.06, 0, 0], [0, -2.06, 0], [0, 0, -4.46]]}, {"site": "O5", "mean": -2.74, "tensor": [[-1.84, 0, 0], [0, -1.98, 0], [0, 0, -4.39]]}, {"site": "O6", "mean": -2.7, "tensor": [[-1.97, 0, 0], [0, -1.86, 0], [0, 0, -4.26]]}, {"site": "O7", "mean": -3.06, "tensor": [[-5.23, 0, -0.02], [0, -1.96, 0], [0.01, 0, -1.98]]}, {"site": "O8", "mean": -3.08, "tensor": [[-5.27, 0, -0.04], [0, -2.07, 0], [-0.03, 0, -1.9]]}, {"site": "O9", "mean": -3.09, "tensor": [[-5.3, 0, -0.04], [0, -2.08, 0], [-0.04, 0, -1.89]]}, {"site": "O10", "mean": -3.05, "tensor": [[-5.1, 0, -0.11], [0, -2.07, 0], [-0.15, 0, -1.98]]}]}, "structure": {"cell": {"a": 8.01, "c": 16.438}, "sites": [["Ba", "8c", 0.2455, 0.2455, 0], ["Ba", "8c", 0.2481, 0.2481, 0.2528], ["Zr", "2a", 0, 0, 0.6266], ["Ti", "2a", 0, 0, 0.1312], ["Ti", "2a", 0, 0, 0.3795], ["Ti", "2a", 0, 0, 0.8773], ["Ti", "4b", 0, 0.5, 0.1321], ["Ti", "4b", 0, 0.5, 0.381], ["O", "2a", 0, 0, 0.2433], ["O", "2a", 0, 0, 0.4918], ["O", "2a", 0, 0, 0.7503], ["O", "2a", 0, 0, 0.9914], ["O", "4b", 0, 0.5, 0.2431], ["O", "4b", 0, 0.5, 0.4911], ["O", "8d", 0.2487, 0, 0.1222], ["O", "8d", 0.2489, 0, 0.3712], ["O", "8d", 0.2512, 0, 0.8719], ["O", "8d", 0.2592, 0, 0.6199]], "relaxed_in": "r²SCAN", "starting_structure": "an ordered model of a disordered alloy, made by putting other elements into a structure from the Materials Project or the Crystallography Open Database and relaxing it with the learned potential PET-OMat"}, "ground_state": {"method": "r²SCAN", "program": "dft", "energy_above_hull_meV_per_atom": 5, "magnetic_order": "none"}, "notes_on_the_results": {"notes": ["The structure's stability wasn't tested in HSE06. In r²SCAN a vibration at Γ is imaginary, at 181i cm⁻¹."]}, "run_times": {"this_property": ["HSE06 single point (40 atoms, 16 k-points): 58 s on 16 vCPUs (AMD EPYC).", "HSE06 DFPT permittivity and Born charges with their ground state (40 atoms, 16 k-points): 11 min on 32 vCPUs (AMD EPYC).", "Together these used 6.2 vCPU-hours."]}}